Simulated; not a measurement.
{"material": "amorphous Sc₀.₆Ti₀.₄O₁.₇ on Si", "family": "amorphous insulators on silicon, germanium and other cubic channels", "design": {"channel": "Si", "host": "Sc", "guest": "Ti", "share": 0.4, "nitrogen": 0}, "what": "one periodic stack of amorphous Sc₀.₆Ti₀.₄O₁.₇ and Si(001), with two interfaces", "formula": "Sc26Ti17O89Si88", "method": "A stack is periodic, with two abrupt interfaces on Si(001), and has no native oxide, interlayer, hydrogen or fixed charge. The insulator has just enough extra anions to take the electrons of the faces' cut bonds. The insulator was melted and quenched between the faces by the learned potential PET-MAD, with every mass set to 25 u, under restraints that keep the channel whole, its back bonds free of anions, the anions apart and the film unpolarised. Then r²SCAN relaxed it for up to about eight steps at one k-point, with the channel's inner planes held, and lined up the two sides by the potentials at their atoms. The insulator's edges are medians over 6 cells of the glass alone, which PET-MAD quenched and r²SCAN relaxed. They are from PBE0 with 1/ε∞ of exact exchange, in one snapshot of PET-MAD's zero-point and 300 K vibrations. The channel's edges are HSE06's at r²SCAN's lattice, with the valence edge raised as spin–orbit coupling raises r²SCAN's. The code is our DFT code, but for the channel's lattice and spin–orbit shift and the glass's ε∞, which are VASP's.", "check_against_measurements": {"summary": "This method failed its check, against internal photoemission from one group on 12 channels and photoemission from seven groups on silicon. Between channels, a change in the insulator's conduction edge over the channel's valence edge was 0.68 eV off (root mean square), where 0.5 was allowed and predicting no change gives 0.70. A change of insulator was 0.69 eV off for electrons, against 0.64, and 0.87 for holes, against 0.92. Without silica, both were about twice as far off as predicting no change. Against internal photoemission, the conduction edges of insulators other than silica lay 0.5 eV too low on silicon, on average, and 0.5 eV too high on germanium. Barriers for holes were 0.7 eV too high on average, and Al₂O₃'s and HfO₂'s on silicon 0.9 to 2.3 eV too high. Nine of the alloy channels weren't compared, SiGe among them. The channel's gap, which the barrier for electrons subtracts, is unchecked, as are the density, the permittivity and the bonds.", "properties": {}}, "caveats": ["The potential feels no long-range field, and it sets where the ions near the interface end up, and so the interface's dipole. Melting eight pairs again in r²SCAN moved their mean barriers by up to 0.7 eV, and the standard errors leave that out.", "A stack has a gap if r²SCAN gives it over 0.3 eV at its one k-point. The others are averaged in, and the mean is unsound if they are the majority.", "By our own rule, a cell is partly crystallised if its cations' strongest Bragg peak is over half a perfect crystal's. Glassy ones have 0.15 to 0.4 of it, and some lie between.", "The hybrid's gaps of these glasses can miss those of real films by about 2 eV either way. Silica's is 9.9 eV against a measured 8.9 (Afanas'ev and Stesmans, 2000)."], "against_photoemission": "This very pair wasn't compared. In the check's Sc₂O₃ on Si, the insulator's conduction edge over the channel's valence edge is 0.33 eV below one group's measured value, and the barrier for holes is 0.51 eV above what follows from that group's gap of the insulator. This design may miss by another amount.", "this_stack": {"electron_barrier_ev": 0.22, "hole_barrier_ev": 3.895, "r2scan_gap_at_one_k_point_ev": 0.071}, "mean_of_all_stacks": {"electron_barrier_ev": 0.532, "hole_barrier_ev": 3.584, "percent_with_a_gap": 70.0}, "partly_crystallised": false, "strongest_bragg_peak_of_the_cations": 0.236, "mean_atom_of_the_channel_faces": {"bonds_to_insulator_anions": 2.062, "bonds_to_insulator_cations": 0.0, "bonds_along_the_face": 0.0, "share_with_under_four_bonds": 0.0}, "largest_force_left_ev_angstrom": 0.067, "quench_ps": 13.8, "structure_from_learned_potential": {"lattice_angstrom": [[10.88, 0.0, 0.0], [0.0, 10.88, 0.0], [0.0, 0.0, 30.754]], "sites_fractional": [["Si", 0.9654, 0.979, 0.4444], ["Si", 0.2693, 0.2681, 0.441], ["Si", 0.0328, 0.5158, 0.4499], ["Si", 0.234, 0.7266, 0.443], ["Si", 0.5266, 0.0198, 0.4494], ["Si", 0.7361, 0.2234, 0.4444], ["Si", 0.4692, 0.4809, 0.4489], ["Si", 0.7616, 0.7712, 0.4434], ["Si", 0.1247, 0.3764, 0.3982], ["Si", 0.3794, 0.1198, 0.4017], ["Si", 0.1206, 0.8739, 0.4022], ["Si", 0.3719, 0.6192, 0.398], ["Si", 0.6253, 0.3767, 0.4049], ["Si", 0.8672, 0.1176, 0.3956], ["Si", 0.6243, 0.879, 0.3984], ["Si", 0.878, 0.6209, 0.4046], ["Si", 0.9981, 0.2482, 0.3547], ["Si", 0.2488, 0.9981, 0.3568], ["Si", 0.9984, 0.7474, 0.3562], ["Si", 0.2491, 0.4972, 0.3528], ["Si", 0.5016, 0.2514, 0.3567], ["Si", 0.7452, 0.9974, 0.3516], ["Si", 0.4989, 0.7491, 0.3552], ["Si", 0.7503, 0.4999, 0.3579], ["Si", 0.125, 0.125, 0.3095], ["Si", 0.375, 0.375, 0.3095], ["Si", 0.125, 0.625, 0.3095], ["Si", 0.375, 0.875, 0.3095], ["Si", 0.625, 0.125, 0.3095], ["Si", 0.875, 0.375, 0.3095], ["Si", 0.625, 0.625, 0.3095], ["Si", 0.875, 0.875, 0.3095], ["Si", 0.0, 0.0, 0.2653], ["Si", 0.25, 0.25, 0.2653], ["Si", 0.0, 0.5, 0.2653], ["Si", 0.25, 0.75, 0.2653], ["Si", 0.5, 0.0, 0.2653], ["Si", 0.75, 0.25, 0.2653], ["Si", 0.5, 0.5, 0.2653], ["Si", 0.75, 0.75, 0.2653], ["Si", 0.125, 0.375, 0.2211], ["Si", 0.375, 0.125, 0.2211], ["Si", 0.125, 0.875, 0.2211], ["Si", 0.375, 0.625, 0.2211], ["Si", 0.625, 0.375, 0.2211], ["Si", 0.875, 0.125, 0.2211], ["Si", 0.625, 0.875, 0.2211], ["Si", 0.875, 0.625, 0.2211], ["Si", 0.0, 0.25, 0.1769], ["Si", 0.25, 0.0, 0.1769], ["Si", 0.0, 0.75, 0.1769], ["Si", 0.25, 0.5, 0.1769], ["Si", 0.5, 0.25, 0.1769], ["Si", 0.75, 0.0, 0.1769], ["Si", 0.5, 0.75, 0.1769], ["Si", 0.75, 0.5, 0.1769], ["Si", 0.125, 0.125, 0.1327], ["Si", 0.375, 0.375, 0.1327], ["Si", 0.125, 0.625, 0.1327], ["Si", 0.375, 0.875, 0.1327], ["Si", 0.625, 0.125, 0.1327], ["Si", 0.875, 0.375, 0.1327], ["Si", 0.625, 0.625, 0.1327], ["Si", 0.875, 0.875, 0.1327], ["Si", 0.0039, 0.9974, 0.0863], ["Si", 0.2539, 0.2463, 0.0887], ["Si", 0.9974, 0.5029, 0.0896], ["Si", 0.2576, 0.7486, 0.0877], ["Si", 0.505, 0.9952, 0.0899], ["Si", 0.7523, 0.2477, 0.0874], ["Si", 0.5036, 0.4989, 0.0863], ["Si", 0.7518, 0.7505, 0.0865], ["Si", 0.1225, 0.3729, 0.0487], ["Si", 0.3863, 0.1236, 0.046], ["Si", 0.1383, 0.8752, 0.0428], ["Si", 0.3899, 0.633, 0.041], ["Si", 0.6259, 0.3696, 0.0416], ["Si", 0.8807, 0.1252, 0.0418], ["Si", 0.6144, 0.8656, 0.0442], ["Si", 0.8844, 0.629, 0.0415], ["Si", 0.9857, 0.2793, 0.9986], ["Si", 0.2799, 0.9915, 0.0001], ["Si", 0.046, 0.7255, 0.9978], ["Si", 0.2403, 0.509, 0.0086], ["Si", 0.5242, 0.2186, 0.9958], ["Si", 0.727, 0.0118, 0.0052], ["Si", 0.46, 0.7618, 0.978], ["Si", 0.7715, 0.4804, 0.0016], ["Sc", 0.4949, 0.1698, 0.8843], ["O", 0.0374, 0.599, 0.5871], ["Sc", 0.2593, 0.2539, 0.9403], ["O", 0.3786, 0.8886, 0.9822], ["Sc", 0.1163, 0.2841, 0.6729], ["O", 0.6457, 0.8729, 0.8717], ["O", 0.1073, 0.9619, 0.8787], ["O", 0.478, 0.5396, 0.5002], ["O", 0.5768, 0.6216, 0.8676], ["O", 0.1878, 0.6582, 0.6573], ["O", 0.8955, 0.7065, 0.6538], ["Sc", 0.2817, 0.0032, 0.8626], ["O", 0.2825, 0.2619, 0.7682], ["Sc", 0.4237, 0.9691, 0.5628], ["O", 0.5384, 0.8195, 0.771], ["O", 0.1318, 0.6259, 0.4601], ["O", 0.0995, 0.6805, 0.7405], ["O", 0.1717, 0.3932, 0.8933], ["Ti", 0.5986, 0.2282, 0.5969], ["O", 0.7065, 0.53, 0.9581], ["O", 0.1464, 0.6112, 0.9837], ["Ti", 0.9252, 0.7425, 0.7722], ["O", 0.8268, 0.3051, 0.8027], ["O", 0.0922, 0.8583, 0.5992], ["Ti", 0.7398, 0.8402, 0.9197], ["O", 0.1011, 0.1078, 0.7395], ["Sc", 0.1933, 0.9843, 0.6287], ["O", 0.8315, 0.7078, 0.9019], ["O", 0.314, 0.0251, 0.7984], ["O", 0.6342, 0.6861, 0.6294], ["O", 0.8858, 0.4273, 0.8827], ["O", 0.4644, 0.1367, 0.7326], ["O", 0.3212, 0.7084, 0.7657], ["O", 0.3979, 0.5566, 0.6017], ["O", 0.6337, 0.1187, 0.9855], ["O", 0.4587, 0.4245, 0.6991], ["O", 0.7402, 0.4785, 0.6878], ["O", 0.205, 0.2202, 0.4861], ["O", 0.3732, 0.3676, 0.4581], ["Sc", 0.0002, 0.2453, 0.4939], ["O", 0.9819, 0.3438, 0.6332], ["O", 0.6695, 0.1434, 0.8571], ["O", 0.9828, 0.355, 0.7364], ["O", 0.4531, 0.312, 0.8283], ["Ti", 0.3814, 0.8692, 0.7812], ["O", 0.346, 0.5215, 0.8549], ["O", 0.1525, 0.4879, 0.7993], ["O", 0.387, 0.6928, 0.9355], ["O", 0.2682, 0.0649, 0.5735], ["Ti", 0.9768, 0.0609, 0.866], ["O", 0.4465, 0.9937, 0.8877], ["O", 0.3337, 0.8141, 0.8405], ["O", 0.6341, 0.9702, 0.6949], ["Sc", 0.2579, 0.2313, 0.5481], ["O", 0.8772, 0.3785, 0.9872], ["O", 0.5956, 0.3929, 0.6178], ["O", 0.8781, 0.8637, 0.7273], ["O", 0.6517, 0.3001, 0.7375], ["Sc", 0.2552, 0.3332, 0.8341], ["O", 0.2205, 0.3647, 0.6273], ["O", 0.7529, 0.1977, 0.5853], ["Ti", 0.7476, 0.645, 0.6662], ["O", 0.1858, 0.4447, 0.7072], ["Ti", 0.6049, 0.3734, 0.675], ["Sc", 0.8103, 0.4134, 0.7472], ["Sc", 0.3087, 0.5035, 0.6601], ["Sc", 0.4971, 0.6496, 0.7402], ["O", 0.3029, 0.1917, 0.879], ["O", 0.0709, 0.2326, 0.8402], ["O", 0.6074, 0.2009, 0.6637], ["Sc", 0.736, 0.5489, 0.8974], ["O", 0.0294, 0.763, 0.8174], ["O", 0.7811, 0.8042, 0.7957], ["Ti", 0.0795, 0.5052, 0.7473], ["Ti", 0.2879, 0.1079, 0.7404], ["O", 0.3221, 0.7704, 0.4816], ["O", 0.2347, 0.0829, 0.9619], ["O", 0.6275, 0.1274, 0.4609], ["O", 0.5194, 0.0779, 0.6022], ["O", 0.4608, 0.2401, 0.9471], ["O", 0.4875, 0.9596, 0.4966], ["O", 0.6709, 0.7053, 0.717], ["Sc", 0.4626, 0.0452, 0.6668], ["Sc", 0.7447, 0.9709, 0.8298], ["O", 0.8668, 0.8714, 0.4594], ["O", 0.013, 0.4359, 0.4934], ["Ti", 0.6995, 0.867, 0.7401], ["Sc", 0.088, 0.4303, 0.582], ["Sc", 0.2608, 0.5632, 0.9154], ["O", 0.0554, 0.2489, 0.5575], ["O", 0.2526, 0.4261, 0.5445], ["Sc", 0.9884, 0.0032, 0.7022], ["O", 0.8465, 0.1354, 0.719], ["O", 0.4521, 0.2938, 0.558], ["Sc", 0.4959, 0.7536, 0.5001], ["O", 0.6828, 0.0237, 0.7711], ["O", 0.7873, 0.941, 0.964], ["Ti", 0.682, 0.1273, 0.7223], ["O", 0.2805, 0.1212, 0.6778], ["O", 0.2926, 0.4327, 0.9662], ["O", 0.1224, 0.8777, 0.6852], ["O", 0.6449, 0.3931, 0.8702], ["Sc", 0.9313, 0.196, 0.6029], ["O", 0.525, 0.5045, 0.7816], ["O", 0.0582, 0.2669, 0.9509], ["O", 0.8697, 0.938, 0.8823], ["Ti", 0.2291, 0.7583, 0.7065], ["Sc", 0.4832, 0.7926, 0.885], ["Ti", 0.0137, 0.3273, 0.8925], ["O", 0.4716, 0.7913, 0.5615], ["Sc", 0.4646, 0.3135, 0.7597], ["Ti", 0.0494, 0.7193, 0.6253], ["O", 0.3251, 0.9144, 0.7262], ["Sc", 0.9839, 0.2035, 0.7785], ["O", 0.916, 0.055, 0.8114], ["O", 0.8998, 0.5729, 0.7626], ["O", 0.8917, 0.1947, 0.8923], ["Ti", 0.5083, 0.4852, 0.8404], ["Ti", 0.7673, 0.2806, 0.8568], ["O", 0.0154, 0.7906, 0.9528], ["Sc", 0.2006, 0.6671, 0.8205], ["O", 0.1456, 0.6641, 0.8827], ["O", 0.3964, 0.6744, 0.6864], ["O", 0.3749, 0.904, 0.6327], ["O", 0.0035, 0.063, 0.4847], ["Sc", 0.4575, 0.7285, 0.6217], ["O", 0.5867, 0.7886, 0.947], ["O", 0.6695, 0.728, 0.4815], ["O", 0.8203, 0.2651, 0.4844], ["Sc", 0.0089, 0.7881, 0.8895], ["O", 0.0351, 0.1009, 0.6473], ["Ti", 0.4096, 0.4594, 0.5522]]}, "structure_after_r2scan": {"lattice_angstrom": [[10.88, 0.0, 0.0], [0.0, 10.88, 0.0], [0.0, 0.0, 30.754]], "sites_fractional": [["Si", 0.9658, 0.9785, 0.4417], ["Si", 0.2724, 0.2701, 0.4419], ["Si", 0.0312, 0.5203, 0.4491], ["Si", 0.2342, 0.7287, 0.4411], ["Si", 0.5275, 0.0248, 0.4479], ["Si", 0.738, 0.2249, 0.4419], ["Si", 0.47, 0.4861, 0.4467], ["Si", 0.7607, 0.7746, 0.4424], ["Si", 0.1232, 0.3749, 0.3994], ["Si", 0.379, 0.122, 0.4016], ["Si", 0.1208, 0.8749, 0.401], ["Si", 0.372, 0.622, 0.3966], ["Si", 0.6261, 0.3795, 0.4043], ["Si", 0.8667, 0.1174, 0.3939], ["Si", 0.6229, 0.8808, 0.398], ["Si", 0.8765, 0.6226, 0.4047], ["Si", 0.9981, 0.2483, 0.3543], ["Si", 0.2494, 0.999, 0.3563], ["Si", 0.9984, 0.7473, 0.356], ["Si", 0.2484, 0.4965, 0.353], ["Si", 0.5018, 0.2525, 0.3565], ["Si", 0.7442, 0.9966, 0.3508], ["Si", 0.4996, 0.7505, 0.3544], ["Si", 0.7514, 0.5008, 0.3573], ["Si", 0.125, 0.125, 0.3095], ["Si", 0.375, 0.375, 0.3095], ["Si", 0.125, 0.625, 0.3095], ["Si", 0.375, 0.875, 0.3095], ["Si", 0.625, 0.125, 0.3095], ["Si", 0.875, 0.375, 0.3095], ["Si", 0.625, 0.625, 0.3095], ["Si", 0.875, 0.875, 0.3095], ["Si", 0.0, 0.0, 0.2653], ["Si", 0.25, 0.25, 0.2653], ["Si", 0.0, 0.5, 0.2653], ["Si", 0.25, 0.75, 0.2653], ["Si", 0.5, 0.0, 0.2653], ["Si", 0.75, 0.25, 0.2653], ["Si", 0.5, 0.5, 0.2653], ["Si", 0.75, 0.75, 0.2653], ["Si", 0.125, 0.375, 0.2211], ["Si", 0.375, 0.125, 0.2211], ["Si", 0.125, 0.875, 0.2211], ["Si", 0.375, 0.625, 0.2211], ["Si", 0.625, 0.375, 0.2211], ["Si", 0.875, 0.125, 0.2211], ["Si", 0.625, 0.875, 0.2211], ["Si", 0.875, 0.625, 0.2211], ["Si", 0.0, 0.25, 0.1769], ["Si", 0.25, 0.0, 0.1769], ["Si", 0.0, 0.75, 0.1769], ["Si", 0.25, 0.5, 0.1769], ["Si", 0.5, 0.25, 0.1769], ["Si", 0.75, 0.0, 0.1769], ["Si", 0.5, 0.75, 0.1769], ["Si", 0.75, 0.5, 0.1769], ["Si", 0.125, 0.125, 0.1327], ["Si", 0.375, 0.375, 0.1327], ["Si", 0.125, 0.625, 0.1327], ["Si", 0.375, 0.875, 0.1327], ["Si", 0.625, 0.125, 0.1327], ["Si", 0.875, 0.375, 0.1327], ["Si", 0.625, 0.625, 0.1327], ["Si", 0.875, 0.875, 0.1327], ["Si", 0.0015, 0.999, 0.086], ["Si", 0.2507, 0.2488, 0.0886], ["Si", 0.9944, 0.5047, 0.0892], ["Si", 0.2548, 0.7505, 0.0873], ["Si", 0.503, 0.9966, 0.0893], ["Si", 0.7501, 0.249, 0.0871], ["Si", 0.5006, 0.501, 0.086], ["Si", 0.7484, 0.7528, 0.0859], ["Si", 0.1159, 0.3717, 0.0477], ["Si", 0.3802, 0.1247, 0.0459], ["Si", 0.1331, 0.8757, 0.0418], ["Si", 0.3816, 0.6311, 0.0399], ["Si", 0.6206, 0.37, 0.0412], ["Si", 0.8753, 0.1243, 0.0406], ["Si", 0.6081, 0.8646, 0.0416], ["Si", 0.8787, 0.6293, 0.0405], ["Si", 0.9764, 0.2803, 0.9983], ["Si", 0.2743, 0.9936, 0.9997], ["Si", 0.0384, 0.727, 0.997], ["Si", 0.231, 0.5091, 0.0081], ["Si", 0.5168, 0.2195, 0.9959], ["Si", 0.7194, 0.0147, 0.0041], ["Si", 0.4558, 0.7665, 0.9804], ["Si", 0.7654, 0.4806, 0.0011], ["Sc", 0.4805, 0.1754, 0.8845], ["O", 0.0275, 0.6192, 0.5791], ["Sc", 0.2485, 0.2555, 0.941], ["O", 0.373, 0.8942, 0.9796], ["Sc", 0.0978, 0.3021, 0.6635], ["O", 0.6299, 0.8801, 0.8703], ["O", 0.0918, 0.9688, 0.876], ["O", 0.4768, 0.547, 0.4979], ["O", 0.5603, 0.6294, 0.8662], ["O", 0.1751, 0.6727, 0.6514], ["O", 0.8821, 0.71, 0.6504], ["Sc", 0.2671, 0.0107, 0.8613], ["O", 0.2634, 0.2695, 0.7662], ["Sc", 0.4112, 0.9775, 0.5598], ["O", 0.5194, 0.8301, 0.7681], ["O", 0.1327, 0.6278, 0.4589], ["O", 0.0802, 0.6886, 0.734], ["O", 0.1543, 0.4028, 0.8916], ["Ti", 0.5838, 0.24, 0.596], ["O", 0.698, 0.531, 0.9576], ["O", 0.1384, 0.6125, 0.9818], ["Ti", 0.9119, 0.7517, 0.77], ["O", 0.8093, 0.3115, 0.801], ["O", 0.0696, 0.8745, 0.5971], ["Ti", 0.7258, 0.8453, 0.9183], ["O", 0.0831, 0.1111, 0.7385], ["Sc", 0.1791, 0.9956, 0.6262], ["O", 0.8182, 0.7133, 0.8993], ["O", 0.2989, 0.0326, 0.7968], ["O", 0.6197, 0.6886, 0.6278], ["O", 0.8703, 0.4327, 0.8816], ["O", 0.4451, 0.1472, 0.7302], ["O", 0.3022, 0.7163, 0.7634], ["O", 0.3849, 0.5676, 0.5986], ["O", 0.6249, 0.1199, 0.9836], ["O", 0.4377, 0.4333, 0.6967], ["O", 0.7227, 0.4868, 0.6868], ["O", 0.2116, 0.2272, 0.4882], ["O", 0.3746, 0.3731, 0.4564], ["Sc", 0.0086, 0.2416, 0.4876], ["O", 0.9677, 0.3629, 0.6231], ["O", 0.653, 0.1522, 0.8555], ["O", 0.9634, 0.3646, 0.7351], ["O", 0.4339, 0.3238, 0.8263], ["Ti", 0.3623, 0.8752, 0.7798], ["O", 0.3278, 0.5322, 0.8531], ["O", 0.14, 0.4957, 0.7943], ["O", 0.378, 0.6979, 0.9356], ["O", 0.2566, 0.0744, 0.5723], ["Ti", 0.96, 0.0668, 0.8643], ["O", 0.4315, 0.0009, 0.8866], ["O", 0.3197, 0.8208, 0.8394], ["O", 0.6149, 0.9805, 0.6926], ["Sc", 0.2456, 0.2469, 0.5534], ["O", 0.8705, 0.3802, 0.9843], ["O", 0.5803, 0.404, 0.6171], ["O", 0.8629, 0.8751, 0.725], ["O", 0.6325, 0.3096, 0.736], ["Sc", 0.2384, 0.3419, 0.8334], ["O", 0.2172, 0.361, 0.6205], ["O", 0.7368, 0.2129, 0.5824], ["Ti", 0.7334, 0.6521, 0.6649], ["O", 0.1596, 0.4567, 0.6993], ["Ti", 0.586, 0.3828, 0.6743], ["Sc", 0.792, 0.4227, 0.7465], ["Sc", 0.2917, 0.5105, 0.6549], ["Sc", 0.48, 0.6609, 0.7377], ["O", 0.2892, 0.1989, 0.8779], ["O", 0.0561, 0.2424, 0.8388], ["O", 0.5895, 0.2114, 0.6614], ["Sc", 0.721, 0.5553, 0.8971], ["O", 0.019, 0.7663, 0.8143], ["O", 0.7674, 0.8138, 0.7934], ["Ti", 0.0612, 0.5145, 0.7435], ["Ti", 0.2701, 0.1146, 0.7384], ["O", 0.3218, 0.7745, 0.4798], ["O", 0.2259, 0.0843, 0.9611], ["O", 0.6309, 0.1294, 0.4599], ["O", 0.5045, 0.0883, 0.5995], ["O", 0.4511, 0.2429, 0.947], ["O", 0.4843, 0.9665, 0.4952], ["O", 0.6552, 0.7168, 0.7146], ["Sc", 0.4471, 0.0545, 0.6642], ["Sc", 0.727, 0.9794, 0.8286], ["O", 0.8659, 0.8746, 0.4583], ["O", 0.009, 0.4489, 0.4956], ["Ti", 0.6867, 0.8784, 0.7383], ["Sc", 0.0601, 0.4538, 0.5617], ["Sc", 0.2473, 0.5729, 0.9171], ["O", 0.0462, 0.256, 0.5521], ["O", 0.2413, 0.444, 0.5395], ["Sc", 0.9716, 0.0169, 0.6988], ["O", 0.8283, 0.1433, 0.7156], ["O", 0.4377, 0.3082, 0.5573], ["Sc", 0.4953, 0.7623, 0.4986], ["O", 0.6647, 0.0346, 0.7701], ["O", 0.7771, 0.9466, 0.9612], ["Ti", 0.6639, 0.1349, 0.7206], ["O", 0.2656, 0.1234, 0.6755], ["O", 0.2823, 0.4356, 0.9643], ["O", 0.1058, 0.889, 0.6818], ["O", 0.6304, 0.4031, 0.867], ["Sc", 0.9179, 0.2109, 0.5966], ["O", 0.507, 0.5163, 0.7797], ["O", 0.0474, 0.2662, 0.9496], ["O", 0.8547, 0.944, 0.8799], ["Ti", 0.2104, 0.7685, 0.7029], ["Sc", 0.4683, 0.7993, 0.8859], ["Ti", 0.9991, 0.3333, 0.893], ["O", 0.4646, 0.8015, 0.5601], ["Sc", 0.4452, 0.3226, 0.7582], ["Ti", 0.0337, 0.7307, 0.6207], ["O", 0.3043, 0.9217, 0.7249], ["Sc", 0.9711, 0.2133, 0.7777], ["O", 0.8995, 0.0644, 0.8097], ["O", 0.8843, 0.5822, 0.7598], ["O", 0.8757, 0.2006, 0.8905], ["Ti", 0.4909, 0.4954, 0.8385], ["Ti", 0.7524, 0.2889, 0.8555], ["O", 0.0055, 0.7918, 0.9516], ["Sc", 0.1918, 0.6689, 0.821], ["O", 0.1327, 0.6714, 0.8819], ["O", 0.3787, 0.6828, 0.684], ["O", 0.3606, 0.9126, 0.6302], ["O", 0.0111, 0.0624, 0.4814], ["Sc", 0.4442, 0.7376, 0.6197], ["O", 0.5784, 0.7897, 0.9453], ["O", 0.6689, 0.733, 0.4809], ["O", 0.8291, 0.2677, 0.4802], ["Sc", 0.9953, 0.7939, 0.8889], ["O", 0.0201, 0.1194, 0.6433], ["Ti", 0.3987, 0.4726, 0.5487]]}, "definitions": "The barrier for holes is the channel's valence edge less the insulator's, and that for electrons is the insulator's conduction edge less the channel's. By our own rule, the glass's valence edge passes over one filled level for every 20 anions, which in oxides usually puts it 0.2 to 0.7 eV under the highest, and with nitrogen can put it further. Its conduction edge passes over up to as many empty levels that are spread over fewer than ten atoms.", "run_times": ["r²SCAN and HSE06 on the channel's crystal in our DFT code (8 atoms): 26 s on 16 vCPUs (Intel Xeon).", "melt, quench and vibrations of the glass with PET-MAD, 6 runs (108 atoms): 1,281 to 2,616 s each on 4 vCPUs (AMD EPYC, Intel Xeon).", "r²SCAN relaxation of the glass in our DFT code, 6 runs (108 atoms): 129 to 663 s each on 16 vCPUs (AMD EPYC, Intel Xeon).", "levels of the glass in our DFT code, once with HSE06 and twice with dielectric-dependent PBE0, 6 runs (108 atoms): 391 to 522 s each on 16 vCPUs (AMD EPYC, Intel Xeon).", "melt and quench of the insulator on the channel with PET-MAD, 10 runs (220 atoms): 527 to 1,508 s each on 16 vCPUs (AMD EPYC, Intel Xeon).", "r²SCAN relaxation of the stack in our DFT code, 10 runs (220 atoms): 136 to 450 s each on 16 vCPUs (AMD EPYC, Intel Xeon)."]}